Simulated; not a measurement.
{"formula": "Cu2MgSiS4", "space_group": "Pmn2_1", "property": "point defect", "of": {"defect": "Zn on Cu's site"}, "method": {"name": "HSE06 supercell at one k-point, with the atoms held where r²SCAN left them after a search in PBEsol, and corrected for its size", "program": "VASP 6.6.1, with our DFT code for the band gap and the permittivities, and pydefect 0.10.1 for the correction", "known_error": "Twenty donors' levels were 0.13 eV from measured ones on average, but the eight deeper than 0.1 eV were 0.3 off and the worst 1.2."}, "notes": ["Charges from +1 to −1 were calculated, in a supercell of 64 atoms whose images lie 11.7 Å apart. There, at one mean-value k-point, away from Γ, VASP relaxed ten defect structures with PBEsol, and then, with r²SCAN, the best at each charge that the defect held. A relaxation stops, often at its first step in the second functional, once it is predicted to gain under 4 meV more in the first or 8 meV in the second, and that gain is counted. One that runs out of steps may have up to 50 meV left. The size correction (after Kumagai and Oba) uses a static permittivity of 7.8 to 8.3 by axis.", "Only the nearest neighbours are listed, so longer bonds may be left out.", "The remaining notes are on the crystal's structure and ground state.", "r²SCAN puts Cu's and Ag's filled d levels too high, so such a compound's gap is typically 0.6 to 1.1 eV too narrow, and can close."], "caution": "Some of these results are doubtful; see the notes after them.", "structure": {"cell": {"a": 7.543, "b": 6.406, "c": 6.17}, "sites": [["Cu", "4b", 0.2479, 0.1766, 0], ["Mg", "2a", 0, 0.3439, 0.4897], ["Si", "2a", 0, 0.678, 0.9919], ["S", "2a", 0, 0.3587, 0.889], ["S", "2a", 0, 0.6953, 0.3389], ["S", "4b", 0.2284, 0.8379, 0.8691]], "relaxed_in": "r²SCAN", "starting_structure": "a measured one from the Crystallography Open Database"}, "values": {"host_band_gap_eV": 3.06, "stable_charges": null, "transition_levels": [{"charges": "+1/-1", "above_valence_band_eV": null, "below_conduction_band_eV": null}]}, "ground_state": {"method": "r²SCAN", "program": "our DFT code", "energy_above_hull_meV_per_atom": 2, "magnetic_order": "none"}, "notes_on_the_results": {"notes": ["VASP then ran HSE06 on four of the defect's structures and on the perfect cell, with the atoms held. Those are the states that were stable in r²SCAN or might become so, and the hybrid hasn't tested any other charge. The valence-band top is the perfect cell's highest level, moved by r²SCAN's step from its k-point to the true top, and the gap of 3.1 eV is HSE06's by our DFT code.", "As the Fermi level rises through the gap, the defect's charge seems to go from +1 to −1. (+1/−1) isn't settled: at a charge of 0, the study in r²SCAN, with self-interaction taken out, traps its electron, and the hybrid binds it less than that study does, and by under 0.6 eV if at all, on a structure from that study. Whatever that state's energy, the charges +1 and −1 cross 2.62 eV above the valence-band top and 0.45 eV below the conduction-band bottom, so the donor level is at least that deep. The charge of −1 may not be stable at all, since the state at a charge of 0 may lie lower.", "Counting from the valence-band top, the study from r²SCAN's energies, in the same gap, has (+1/0) at 2.54 eV; (0/−1) unsettled at 2.61 eV. That study's energy at a charge of 0 isn't plain r²SCAN's, whose self-interaction tends to spread a carrier. The trapped electron's energy is taken from its orbital, as calculated in the same structure without that carrier. Not all of that study's levels are settled.", "At a charge of +1, it has 4 S at 2.35 Å, where Cu had 4 S at 2.29 to 2.32 Å. At a charge of −1, it has 3 S at 2.37 to 2.42 Å, 1 Si at 2.38 Å and 1 Mg at 2.76 Å, where Cu had 4 S at 2.29 to 2.32 Å (of which 1 S is now 3.41 Å away), and lies 1.1 Å off the site.", "With self-interaction taken out, the study in r²SCAN traps an electron 0.53 eV from the conduction-band bottom, at a charge of 0. Methods can differ by half an eV or more on such a carrier, even on one structure.", "These further numbers aren't settled. A state at a charge of 0 isn't counted, since a carrier is bound less than in r²SCAN with its self-interaction taken out. If it is counted, then by HSE06's own states, at +1, 0 and −1, the metastable (+1/0) lies 0.18 eV below the conduction-band bottom.", "HSE06 often makes so wide a gap too narrow, by a few tenths of an eV or, in the widest, by over 2 eV, so levels may lie further from one edge or both than is given, and one just inside the true gap may be missed."]}, "run_times": {"this_property": ["Our DFT code, r²SCAN single point (16 atoms, 36 k-points): 9 s on 4 vCPUs (AMD EPYC).", "Our DFT code, HSE06 single point with band energies (16 atoms, 36 k-points, bands at 3 k-points): 84 s on 16 vCPUs (AMD EPYC).", "Our DFT code, r²SCAN single point with band energies (16 atoms, 64 k-points, bands at 4 k-points): 11 s on 4 vCPUs (AMD EPYC).", "Our DFT code, r²SCAN DFPT Γ-point phonons, permittivity and Born charges with their ground state (16 atoms, 54 k-points, further k-points of its own for the field's response): 63 s on 16 vCPUs (AMD EPYC).", "pydefect, finite-size charge corrections, 17 runs: 2 to 4 s each on 4 vCPUs, summing to 42 s.", "Its runs, timed or not, include those on the perfect crystal, and the semilocal search for the defect's structures."]}}